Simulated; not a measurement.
{"formula": "PtAs2", "space_group": "Pa-3", "property": "the elastic constants, and the bulk, shear and Young's moduli", "method": {"name": "small strains, starting from the crystal as relaxed in rVV10", "program": "VASP 6.6.1", "run_in": "rVV10", "as_run": ["VASP strained the relaxed crystal, in rVV10."], "in_general": "The cell is strained slightly along each independent direction, its atoms are relaxed, and the elastic constants are read from the stresses, in the ground state's own method and magnetic order. The moduli are Hill's means for a dense polycrystal at 0 K. They say how a perfect crystal gives at first, and nothing of when it yields or breaks. Our DFT code, VASP or ABINIT gives the forces and stresses, and our own scripts fit the constants to them. Outside our DFT code they also relax the atoms, and they correct VASP's stress for its cutoff."}, "notes": ["VASP strained the relaxed crystal, in rVV10."], "structure": {"cell": {"a": 6.139}, "sites": [["Pt", "4a", 0, 0, 0], ["As", "8c", 0.3838, 0.3838, 0.3838]], "relaxed_in": "rVV10", "starting_structure": "a measured one from the Crystallography Open Database"}, "values": {"bulk_modulus_in_GPa": 123, "shear_modulus_in_GPa": 76, "Young's_modulus_in_GPa": 189}, "notes_on_the_results": {"notes": ["Elastic constants in GPa (atoms relaxed under strains of about 2%): C₁₁ = 263, C₁₂ = 52.8, C₄₄ = 60.8.", "A polycrystal, by Hill's mean: bulk modulus 123 GPa, shear modulus 75.8 GPa, Young's modulus 189 GPa, Poisson's ratio 0.24."]}, "run_times": {"this_calculation": ["The learned potential PET-OMat, finite-difference Hessian to precondition DFT's relaxation, 2 runs (12 atoms): 12 to 13 s each on 4 vCPUs (AMD EPYC).", "VASP, rVV10 relaxation in a fixed cell for the elastic constants, 2 runs (12 atoms, 10×10×10 k-mesh, 3 steps): 37 to 40 min each on 16 vCPUs (AMD EPYC).", "Together these used 21 vCPU-hours."]}}